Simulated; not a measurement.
{"formula": "Bi2CuTiO6", "space_group": "P2_1/c", "property": "phonon spectrum", "method": {"name": "harmonic phonons by finite displacements in r²SCAN", "program": "Our DFT code for the forces and phonopy 4.13 for the interpolation, with our own scripts for the force constants and sums", "known_error": "In our tests of r²SCAN, 11 of 136 crystals with a measured structure had an imaginary mode, and in 7 crystals whose lowest mode was at 20i to 73i cm⁻¹, VASP's lay within 9 cm⁻¹ of it."}, "notes": ["The force constants are from frozen waves at 8 distinct wavevectors, on a superlattice that is at least 10 Å across.", "The LO–TO splitting is from Born charges and ε∞ found by perturbation theory in our DFT code with PBEsol+U, on the crystal as relaxed in PBEsol+U, with a U of 7 eV on Cu, so the longitudinal modes and the highest frequency are less sure than the rest.", "The zone's boundary is listed only where a wave doubles the cell.", "The dispersion's lines are in the reciprocal axes of the conventional cell, and run from Γ up to the wave that doubles the primitive cell. A point with * is interpolated, which is least sure for the lowest branches, and can make a real mode imaginary. At ζ = 0 the longitudinal modes have their shift for that direction.", "A negative frequency is an imaginary one.", "Wavevectors q are in the reciprocal axes of the conventional cell.", "The vibrations are calculated without spin–orbit coupling, which can shift them with such heavy atoms.", "The remaining notes are on the crystal's structure and ground state.", "r²SCAN binds monovalent Cu in oxides too weakly against divalent Cu and the metal, by about 0.1 eV for each Cu atom in our test against measurement. So it makes Cu₂O unstable against CuO and Cu, though the real one is stable.", "r²SCAN can choose the wrong magnetic order, or give one to a crystal that really has none."], "caution": "Some of these results are doubtful; see the notes after them.", "structure": {"cell": {"a": 5.309, "b": 5.496, "c": 9.838, "beta": 121.1}, "sites": [["Bi", "4e", 0.2192, 0.0474, 0.7391], ["Cu", "2a", 0, 0, 0], ["Ti", "2d", 0.5, 0, 0.5], ["O", "4e", 0.1579, 0.2044, 0.4568], ["O", "4e", 0.2345, 0.7116, 0.4371], ["O", "4e", 0.3893, 0.0433, 0.2794]], "relaxed_in": "r²SCAN", "starting_structure": "a calculated one from the Alexandria database"}, "values": {"has_imaginary_modes": true, "most_imaginary_frequency_cm-1": -40, "most_imaginary_at": "q = (1/2, 0, 0)", "highest_frequency_cm-1": 662, "optical_frequencies_at_gamma_cm-1": [-39, 32, 53, 66, 69, 72, 78, 82, 107, 108, 109, 113, 118, 132, 134, 152, 175, 176, 182, 197, 209, 225, 229, 231, 252, 263, 277, 279, 281, 297, 300, 316, 321, 327, 328, 335, 345, 353, 366, 375, 386, 389, 398, 412, 420, 431, 442, 448, 467, 469, 496, 511, 523, 538, 544, 650, 656], "frequencies_at_zone_boundary_cm-1": {"q = (1/2, 0, 0)": [-40, 12, 22, 49, 53, 56, 62, 62, 70, 77, 83, 90, 100, 118, 125, 136, 145, 148, 149, 185, 189, 194, 203, 209, 223, 234, 237, 243, 243, 248, 270, 275, 288, 290, 296, 302, 319, 320, 334, 361, 369, 370, 377, 391, 403, 412, 412, 432, 433, 440, 471, 491, 497, 514, 517, 529, 578, 604, 658, 662], "q = (1/2, 1/2, 1/2)": [-24, -24, 33, 33, 46, 46, 59, 59, 77, 77, 92, 92, 115, 115, 131, 131, 143, 143, 179, 179, 182, 182, 195, 195, 204, 204, 238, 238, 277, 277, 281, 281, 292, 292, 316, 316, 317, 317, 355, 355, 375, 375, 393, 393, 410, 410, 429, 429, 445, 445, 492, 492, 496, 496, 526, 526, 569, 569, 641, 641], "q = (0, 0, 1/2)": [-20, -20, 46, 46, 50, 50, 62, 62, 82, 82, 88, 88, 107, 107, 119, 119, 145, 145, 165, 165, 194, 194, 209, 209, 234, 234, 255, 255, 266, 266, 277, 277, 307, 307, 316, 316, 327, 327, 340, 340, 373, 373, 386, 386, 404, 404, 411, 411, 451, 451, 478, 478, 496, 496, 518, 518, 574, 574, 653, 653], "q = (1/2, 1/2, 0)": [18, 18, 50, 50, 54, 54, 58, 58, 65, 65, 93, 93, 115, 115, 129, 129, 145, 145, 162, 162, 179, 179, 188, 188, 227, 227, 241, 241, 262, 262, 274, 274, 306, 306, 318, 318, 326, 326, 346, 346, 376, 376, 389, 389, 416, 416, 426, 426, 444, 444, 492, 492, 501, 501, 517, 517, 574, 574, 642, 642], "q = (0, 1/2, 0)": [29, 29, 55, 55, 57, 57, 69, 69, 89, 89, 92, 92, 111, 111, 132, 132, 146, 146, 162, 162, 182, 182, 210, 210, 228, 228, 247, 247, 249, 249, 270, 270, 276, 276, 289, 289, 353, 353, 355, 355, 370, 370, 394, 394, 417, 417, 421, 421, 437, 437, 491, 491, 494, 494, 508, 508, 584, 584, 651, 651], "q = (1/2, 0, 1/2)": [37, 37, 51, 51, 54, 54, 62, 62, 69, 69, 76, 76, 113, 113, 125, 125, 140, 140, 177, 177, 196, 196, 209, 209, 218, 218, 224, 224, 251, 251, 269, 269, 298, 298, 305, 305, 323, 323, 355, 355, 365, 365, 372, 372, 410, 410, 424, 424, 436, 436, 488, 488, 505, 505, 523, 523, 587, 587, 660, 660], "q = (0, 1/2, 1/2)": [44, 44, 51, 51, 51, 51, 67, 67, 75, 75, 100, 100, 117, 117, 133, 133, 137, 137, 158, 158, 193, 193, 195, 195, 227, 227, 243, 243, 253, 253, 269, 269, 290, 290, 294, 294, 350, 350, 353, 353, 366, 366, 398, 398, 400, 400, 420, 420, 443, 443, 488, 488, 494, 494, 507, 507, 591, 591, 651, 651]}, "dispersion_cm-1": {"(ζ, 0, 0)": {"ζ = 0": [-39, 0, 0, 0, 32, 53, 66, 69, 72, 80, 82, 107, 108, 109, 118, 128, 134, 142, 163, 175, 176, 193, 197, 209, 229, 231, 252, 263, 277, 279, 281, 290, 297, 314, 316, 327, 328, 334, 345, 351, 366, 375, 386, 389, 398, 412, 420, 431, 442, 448, 454, 469, 486, 496, 511, 538, 544, 591, 650, 656], "ζ = 1/4*": [31, 37, 40, 50, 55, 59, 59, 69, 74, 83, 88, 99, 102, 109, 126, 127, 144, 152, 160, 162, 174, 188, 201, 212, 227, 229, 244, 254, 256, 265, 277, 286, 294, 298, 303, 313, 315, 322, 349, 362, 363, 369, 375, 397, 401, 408, 418, 424, 439, 446, 465, 485, 495, 501, 510, 534, 570, 596, 653, 659], "ζ = 1/2": [-40, 12, 22, 49, 53, 56, 62, 62, 70, 77, 83, 90, 100, 118, 125, 136, 145, 148, 149, 185, 189, 194, 203, 209, 223, 234, 237, 243, 243, 248, 270, 275, 288, 290, 296, 302, 319, 320, 334, 361, 369, 370, 377, 391, 403, 412, 412, 432, 433, 440, 471, 491, 497, 514, 517, 529, 578, 604, 658, 662]}, "(0, ζ, 0)": {"ζ = 0": [-39, 0, 0, 0, 45, 53, 66, 69, 77, 78, 83, 107, 108, 113, 118, 129, 132, 139, 152, 176, 180, 182, 209, 222, 225, 229, 231, 263, 275, 277, 281, 292, 297, 300, 317, 321, 328, 335, 345, 346, 353, 375, 386, 388, 398, 412, 420, 425, 431, 442, 467, 469, 496, 498, 523, 538, 543, 590, 650, 656], "ζ = 1/4*": [29, 29, 39, 43, 54, 60, 63, 70, 79, 84, 99, 100, 104, 105, 122, 130, 134, 150, 153, 175, 179, 186, 199, 204, 230, 234, 248, 249, 260, 271, 271, 278, 288, 289, 307, 307, 335, 336, 353, 355, 366, 379, 385, 391, 402, 413, 421, 428, 437, 443, 468, 480, 495, 498, 514, 530, 558, 590, 649, 655], "ζ = 1/2": [29, 29, 55, 55, 57, 57, 69, 69, 89, 89, 92, 92, 111, 111, 132, 132, 146, 146, 162, 162, 182, 182, 210, 210, 228, 228, 247, 247, 249, 249, 270, 270, 276, 276, 289, 289, 353, 353, 355, 355, 370, 370, 394, 394, 417, 417, 421, 421, 437, 437, 491, 491, 494, 494, 508, 508, 584, 584, 651, 651]}, "(0, 0, ζ)": {"ζ = 0": [-32, 0, 0, 0, 32, 53, 66, 69, 72, 82, 107, 108, 108, 109, 118, 130, 134, 136, 165, 175, 176, 197, 209, 215, 229, 231, 252, 256, 263, 279, 281, 288, 297, 301, 316, 327, 328, 330, 335, 345, 366, 375, 386, 389, 398, 400, 412, 420, 441, 448, 467, 469, 496, 511, 522, 538, 544, 570, 650, 656], "ζ = 1/4*": [-30, 21, 24, 27, 35, 62, 63, 67, 70, 81, 97, 101, 107, 111, 114, 130, 137, 142, 159, 173, 188, 196, 209, 212, 229, 233, 250, 257, 265, 272, 278, 286, 302, 304, 314, 321, 324, 333, 333, 349, 363, 381, 382, 393, 394, 405, 411, 416, 447, 450, 468, 477, 490, 512, 519, 521, 563, 573, 651, 655], "ζ = 1/2": [-20, -20, 46, 46, 50, 50, 62, 62, 82, 82, 88, 88, 107, 107, 119, 119, 145, 145, 165, 165, 194, 194, 209, 209, 234, 234, 255, 255, 266, 266, 277, 277, 307, 307, 316, 316, 327, 327, 340, 340, 373, 373, 386, 386, 404, 404, 411, 411, 451, 451, 478, 478, 496, 496, 518, 518, 574, 574, 653, 653]}}, "density_of_states": {"bin_width_cm-1": 40, "percent_of_modes": [4, 11, 8, 8, 7, 6, 8, 8, 6, 7, 7, 4, 7, 1, 3, 0, 3], "percent_imaginary": 0.7}, "mean_frequency_cm-1": null, "zero_point_energy_meV_per_atom": null, "vibrational_entropy_J_per_K_mol_atoms": null, "isochoric_heat_capacity_J_per_K_mol_atoms": null}, "ground_state": {"method": "r²SCAN", "program": "our DFT code", "energy_above_hull_meV_per_atom": 88, "magnetic_order": "antiferromagnetic"}, "notes_on_the_results": {"notes": ["There are imaginary modes at 4 of the 8 wavevectors that were calculated. The lowest calculated mode is 40i cm⁻¹ at q = (1/2, 0, 0). It has 48% of its kinetic energy on O and 47% on Bi. O moves furthest. So the crystal would distort at 0 K, unless zero-point motion prevents it. Heat can make such a structure stable, which harmonic phonons can't show.", "The optical frequencies at Γ are without the shift of the longitudinal modes, which takes none above the highest.", "The sums over the modes don't count as values, since they need every mode to be real. With every imaginary mode, which is 0.7% of all, taken as a real one of the same size, the sums over the zone give a mean frequency of 278 cm⁻¹, a zero-point energy of 51.7 meV per atom, and at 298 K an entropy of 26.6 and a heat capacity of 20.8 J/(K·mol of atoms). The lowest gap in the spectrum runs from 604 to 641 cm⁻¹.", "The forces are those of its calculated antiferromagnetic order at 0 K.", "The remaining notes are on the crystal's structure and ground state.", "Without a U, the gap in r²SCAN of a compound with moments on an open d shell can be several times too narrow."]}, "run_times": {"this_property": ["Our DFT code, r²SCAN single point, 146 runs (spin-polarised): from 65 s (40 atoms, 64 k-points) to 6.4 min (80 atoms, 32 k-points) on 16 vCPUs (AMD EPYC), summing to 9.0 h.", "Our DFT code, PBEsol+U single point, 3 runs (40 atoms, spin-polarised): from 13 s (24 k-points) to 36 s (96 k-points) on 16 vCPUs (AMD EPYC), summing to 63 s.", "Our DFT code, PBEsol+U search for the lowest filling of the orbitals (40 atoms, 9 k-points, spin-polarised, light settings): 69 s on 4 vCPUs (AMD EPYC).", "Our DFT code, PBEsol+U relaxation (40 atoms, 24 k-points, spin-polarised, 7 steps): 36 s on 16 vCPUs (AMD EPYC).", "Our DFT code, PBEsol+U single point with band energies, 2 runs (40 atoms, 96 k-points, spin-polarised): 44 s (bands at 25 k-points) and 76 s (bands at 73 k-points) on 16 vCPUs (AMD EPYC).", "Our DFT code, PBEsol+U DFPT permittivity and Born charges with their ground state (40 atoms, 54 k-points, further k-points of its own for the field's response, spin-polarised): 3.4 min on 16 vCPUs (AMD EPYC).", "phonopy, phonon spectrum and thermal properties from given force constants (20 atoms): 6 s on 4 vCPUs (AMD EPYC).", "phonopy, phonon density of states from given force constants (20 atoms): 3 s on 4 vCPUs (AMD EPYC).", "phonopy, phonon dispersion from given force constants (20 atoms): 1 s on 4 vCPUs (AMD EPYC).", "Together these used 146 vCPU-hours."]}}